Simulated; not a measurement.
{"formula": "Ag(O2)2F", "space_group": "C2/m", "property": "band gap and magnetic moments under pressure", "method": {"name": "r²SCAN+rVV10, from cells of slightly less and more volume with the shape and atoms relaxed, at 0 K", "program": "dft", "known_error": "In our tests of r²SCAN on nine mostly stiff crystals without moments, the gap's dE/d ln V was on average 1.0 eV from the measured one and its dE/dP 7 meV per GPa, though a soft crystal's error per GPa can be many times that, and those tests say nothing of a magnet's slopes."}, "notes": ["The remaining notes are on the crystal's structure and ground state.", "Where the moments lie on non-metals, the gap in r²SCAN+rVV10 can be far narrower than a hybrid functional's.", "r²SCAN+rVV10 can choose the wrong magnetic order, or give one to a crystal that really has none."], "caution": "Some of these results are doubtful; see the notes after them.", "structure": {"cell": {"a": 4.911, "b": 8.453, "c": 4.125, "beta": 104.34}, "sites": [["Ag", "2a", 0, 0, 0], ["O", "8j", 0.027, 0.3312, 0.6513], ["F", "2c", 0, 0, 0.5]], "relaxed_in": "r²SCAN+rVV10", "starting_structure": "a calculated one from the Alexandria database"}, "values": {"gap_slope_with_pressure_meV_per_GPa": null, "gap_slope_with_log_volume_eV": null, "least_direct_gap_slope_with_log_volume_eV": null, "log_moment_slope_with_log_volume": null, "hydrostatic_bulk_modulus_GPa": null}, "ground_state": {"method": "r²SCAN+rVV10", "program": "dft", "energy_above_hull_meV_per_atom": 67, "band_gap_eV": 1.16, "magnetic_order": "antiferromagnetic"}, "notes_on_the_results": {"notes": ["Under pressure the cell has a strain that costs next to nothing, so no slope is given.", "Its elastic constants didn't settle whether the structure is mechanically stable, and these results are for it with its symmetry kept.", "The remaining notes are on the crystal's structure and ground state.", "The crystal's relaxation began in space group P-1 with 6 atoms in the primitive cell, and ended within 0.03 Å of the higher symmetry of space group C2/m."]}, "run_times": {"this_property": ["r²SCAN+rVV10 relaxation in a fixed cell, 7 runs (6 atoms, 504 k-points, spin-polarised): from 26 s (3 steps) to 69 s (4 steps) on 16 vCPUs, summing to 5.4 min."]}}